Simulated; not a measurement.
{"formula": "Ti8Ge2Sb", "space_group": "C2/m", "property": "magnetic ground state among collinear orders", "method": {"name": "r²SCAN", "program": "dft", "known_error": "On metals with no moment on V to Ni or in an f shell in our tests, it told rightly whether a magnet has a net moment or is an antiferromagnet in 4 of 7, gave moments to 7 of 18 that have no magnetic order, and made weak magnets' moments several times too large. Its competing phases and elements may have used any of our builds. Put on one zero, their energies agreed within 0.13 meV per atom in nine of ten, but about one magnetic run in fifty ended in another state."}, "notes": ["The moments are spins alone, and a site's is that within a sphere whose radius is about 0.4 of its atom's shortest bond.", "A label such as Ti1 counts that element's sites, in the structure's order.", "The values with spin–orbit coupling rest on a further run, with no atom moved and the spins started along c. All the others leave it out.", "r²SCAN can give a metal moments that are too large, or that the real one lacks, and can choose the wrong order."], "caution": "Some of these results are doubtful; see the notes after them.", "structure": {"cell": {"a": 13.959, "b": 4.365, "c": 6.948, "beta": 118.75}, "sites": [["Ti", "4i", 0.0931, 0, 0.454], ["Ti", "4i", 0.1802, 0, 0.9053], ["Ti", "4i", 0.3365, 0, 0.7633], ["Ti", "4i", 0.4681, 0, 0.256], ["Ge", "4i", 0.3012, 0, 0.3439], ["Sb", "2a", 0, 0, 0]], "relaxed_in": "r²SCAN", "starting_structure": "a calculated one from the Alexandria database"}, "values": {"magnetic_order": "antiferromagnetic", "kind_of_order_is_decided_in_this_method": true, "net_moment_μB_per_formula_unit": 0.0, "site_moments_μB": {"Ti1": [0.6, -0.6], "Ti2": [0.79, -0.79], "Ti3": [0.44, -0.44], "Ti4": [0.53, -0.53], "Ge": [0.03, -0.03]}, "with_spin_orbit": {"sizes_of_spin_moments_μB": {"Ti": {"from": 0.44, "to": 0.8}}}, "without_it_on_the_same_k_points": {"sizes_of_spin_moments_μB": {"Ti": {"from": 0.44, "to": 0.8}}}, "list_of_orders": [{"order": "the ground state's order (spins opposed in none of the Ti1–Ti2 pairs at 2.77 Å, all of the Ti3–Ti4 pairs at 2.80 Å, none of the Ti2–Ti2 pairs at 2.80 Å, all of the Ti2–Ti3 pairs at 2.83 Å and all of the Ti1–Ti1 pairs at 2.93 Å)", "energy_meV_per_magnetic_atom": -6.4}, {"order": "parallel spins (0.7 μB on only half of the Ti)", "energy_meV_per_magnetic_atom": 0}, {"order": "spins opposed in none of the Ti3–Ti4 pairs at 2.80 Å, none of the Ti2–Ti2 pairs at 2.80 Å and all of the Ti2–Ti3 pairs at 2.83 Å (0.2 to 0.8 μB on only 3/4 of the Ti)", "energy_meV_per_magnetic_atom": 1.0}]}, "ground_state": {"method": "r²SCAN", "program": "dft", "energy_above_hull_meV_per_atom": 76}, "notes_on_the_results": {"notes": ["By their coarse meshes of k-points, the list's energies can be several meV off.", "Spins are parallel out to 2.76 Å, and opposed in all of the Ti2–Ti3 pairs at 2.79 Å and in all of the Ti3–Ti4 pairs at 2.79 Å.", "This is the lowest state found from 27 collinear starts. The list's distances and energies, per Ti, are from rougher runs with fewer k-points, on the structure relaxed from parallel spins. With the two compared states relaxed and with the full k-points, this state lies 10.8 meV per Ti below parallel spins. The list leaves out further states, from +3.2 up."]}}